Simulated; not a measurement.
{"property": "core-level binding energies and their shifts (XPS)", "surface": "bare Rh(111)", "species": "SiMe3(OH) (hydroxytrimethylsilane), adsorbed whole. Its O is bonded to 1 Rh of the surface.", "structure_from": "r²SCAN+rVV10 in our DFT code relaxed it, after a search with a learned potential. It's the lowest structure found in which the adsorbate stays whole, and its reactions, which may lead lower, weren't searched for. In that functional it lies at -1.04 eV from the clean slab and the free adsorbate.", "series": ["Core levels after adsorption of trimethylsilyl compounds, Me3SiX, on bare Rh(111), changing the group X", "Core levels after adsorption of SiMe3(OH) on the close-packed faces of bare metals, changing the metal"], "slab": "The slab was cut from the bulk crystal, with 4 atomic layers. The lowest 2 are held at the bulk's places. Here its cell has 64 Rh, Si, 3 C, 10 H and O in all, on 0.99 nm², which makes 1.01 of the added species per nm².", "definition": "A binding energy is the energy that takes one electron out of that atom's core shell, with the other electrons relaxed and the nuclei held, as in the main line of an X-ray photoelectron spectrum (XPS). It counts from the Fermi level. For a shift from a gas, the clean face's work function is added. A shift is this line less the other, so that a positive one is a higher binding energy. Its initial-state part is the change in the depth of the shell's Kohn–Sham level without a hole, and its final-state part is the rest, which is negative where the hole is better screened. Satellites, multiplets and vibrations are left out.", "method": "Plane-wave PAW DFT in VASP 6.6.1, in r²SCAN, RPBE and PBEsol, all on that one structure, with a cutoff of 450 eV, real-space projectors, Gaussian smearing of 0.15 eV, a Γ-centred 3×3 mesh, and the Coulomb kernel cut off across the vacuum. The PAW files are Rh, Si_GW, C, H and O. Each energy is the difference of two self-consistent total energies, with and without the hole (ΔSCF). The hole is spherical and has no spin, and the rest of the core is frozen. The runs have no spin. The electron goes to the Fermi level. Our own classical correction, for a charge and its mirror image with the calculated dipole, takes out the repulsion of the hole's periodic images. Charges are Bader's, from critic2, and count the hole's own. They're only a rough guide to a shift, since a hole makes its atom's basin swell, and the border between two atoms of one element moves easily. So a species' gain of Bader electrons overstates what the hole draws from the slab, most of all where its atom is bonded to the surface. A bond here is a distance within about 0.4 Å of the sum of two covalent radii.", "scale": "The calculation gives only differences, so each functional is made to match one measured line of each element, which no shift depends on: Si 2p3/2 at 107.1 eV in SiH4 gas (our estimate from the 107.3 eV that Ozaki et al., 2016 give for Si 2p, which we take for the doublet's centre); O 1s at 539.9 eV in H2O gas (as given by Ozaki et al., 2016); C 1s at 290.84 eV in CH4 gas (as given by Wang and Chong, 2025); Rh 3d5/2 at 307.2 eV from the Fermi level in rhodium (as given by the X-Ray Data Booklet).", "known_errors": "Our lab check was on faces of metals, clean and with atoms or small molecules. r²SCAN missed 19 measured shifts of the substrate's own top atoms by 0.07 eV on average, or 20% of their mean size (RPBE by 0.06 eV and PBEsol by 0.06 eV), and by 0.1 at most, and had the right sign in 15 of the 15 of 0.2 eV or more. It missed 34 binding energies by 0.20 eV on average, or 0.05% (RPBE by 0.26 eV and PBEsol by 0.27 eV), and by 0.7 at most. In a change of those from one species or surface to another it missed by 0.29 eV, or 23% of the changes' mean size. That met our own marks. It had no case like this one, with such a species on this sort of substrate, so these values' errors may be larger. On the molecules by which we chose the PAW files, r²SCAN's shifts differed on average from those of all-electron PySCF, whose whole core relaxes, by 0.18 eV for Si (7%; 6 molecules; 0.11 eV in the final-state part alone), 0.03 eV for O (2%; 8 molecules; 0.05 eV in the final-state part alone) and 0.05 eV for C (1%; 10 molecules; 0.03 eV in the final-state part alone). No all-electron calculation has tested the frozen core of Rh. In tests on Al, Cu or Ru, a line moved by 0.02 eV on average and 0.07 at most with the holes twice as far apart, at the same coverage (6 holes, in PBEsol); by 0.01 eV on average and 0.02 at most with a finer k-mesh (6 holes, in PBEsol); by 0.04 eV on average and 0.14 at most with a cutoff of 600 eV and exact projectors (6 holes, in r²SCAN). At the top of a tall species the holes' distance moved one by 0.11 eV. No thicker slab of a metal was tested. No shift of a surface species from a free molecule was checked against measurements, and such a one also has the error of the face's vacuum level. The lines are for this coverage, and include the field of the species in the other cells. In three PBEsol tests outside metals, a quarter of the coverage moved a line by 0.14 to 0.37 eV, or 14 to 27% of the species' change to the vacuum level. A line also depends on its structure: bonds 0.02 Å shorter moved one molecule's Hf 4f by 0.22 eV.", "substrate": {"about": "Its own lines are of a hole in a supercell of 64 atoms of the bulk crystal, at the slab's calculated lattice. The scales' crystals have lattices of their own, so even a pure metal's line can differ a little from the one that sets its scale.", "binding_energy_eV": {"Rh 3d5/2": {"r²SCAN": 307.22, "RPBE": 307.22, "PBEsol": 307.22}}, "clean_face's_work_function_eV": {"r²SCAN": 5.14, "RPBE": 4.97, "PBEsol": 5.29}, "work_function_with_the_species_in_r²SCAN_eV": 4.04}, "lines": [{"line": "Si 2p3/2", "atom": "Si1", "which_is": "Si in SiMe3(OH), bonded to O and 3 C", "atoms_like_it_with_itself": 1, "bond_lengths_ang": {"O": [1.7], "C": [1.85, 1.86, 1.86]}, "height_over_the_clean_face's_outermost_heavy_atom_ang": 3.5, "doubt": "With a hole in every cell the work function is under 2 eV, so the species probably draws too many electrons. In one such test, putting the holes twice as far apart cut those by 30%, and the line by 0.11 eV.", "binding_energy_eV": {"r²SCAN": 101.13, "RPBE": 101.07, "PBEsol": 100.92}, "shifts": [{"from": "free SiMe3(OH)'s Si bonded to O and 3 C", "eV": {"r²SCAN": -0.2, "RPBE": -0.35, "PBEsol": -0.25}, "initial-state_part_in_r²SCAN_eV": 1.56, "final-state_part_in_r²SCAN_eV": -1.76}], "in_r²SCAN": {"bader_charge_without_and_with_the_hole_e": [2.89, 2.18], "species'_gain_of_bader_electrons_with_the_hole": 0.35, "correction_for_the_hole's_images_already_included_eV": -0.16}}, {"line": "O 1s", "atom": "O2", "which_is": "O in SiMe3(OH), bonded to H and Si, and to Rh of the surface", "atoms_like_it_with_itself": 1, "bond_lengths_ang": {"H": [0.97], "Si": [1.7], "surface Rh": [2.21]}, "height_over_the_clean_face's_outermost_heavy_atom_ang": 2.3, "binding_energy_eV": {"r²SCAN": 532.32, "RPBE": 532.23, "PBEsol": 532.22}, "shifts": [{"from": "free SiMe3(OH)'s O bonded to H and Si", "eV": {"r²SCAN": -0.67, "RPBE": -0.83, "PBEsol": -0.63}, "initial-state_part_in_r²SCAN_eV": 2.28, "final-state_part_in_r²SCAN_eV": -2.95}], "in_r²SCAN": {"bader_charge_without_and_with_the_hole_e": [-1.42, -0.97], "species'_gain_of_bader_electrons_with_the_hole": 0.41, "correction_for_the_hole's_images_already_included_eV": -0.04}}, {"line": "C 1s", "atom": "C3", "which_is": "C in SiMe3(OH), bonded to 3 H and Si", "atoms_like_it_with_itself": 3, "bond_lengths_ang": {"H": [1.09, 1.09, 1.1], "Si": [1.85]}, "height_over_the_clean_face's_outermost_heavy_atom_ang": 3.4, "binding_energy_eV": {"r²SCAN": 283.93, "RPBE": 283.95, "PBEsol": 283.81}, "shifts": [{"from": "free SiMe3(OH)'s C bonded to 3 H and Si", "eV": {"r²SCAN": -0.8, "RPBE": -0.91, "PBEsol": -0.82}, "initial-state_part_in_r²SCAN_eV": 1.22, "final-state_part_in_r²SCAN_eV": -2.02}], "in_r²SCAN": {"bader_charge_without_and_with_the_hole_e": [-0.81, -1.45], "species'_gain_of_bader_electrons_with_the_hole": 0.31, "range_of_the_like_atoms'_initial-state_shifts_from_this_one_eV": [-0.02, 0.14], "correction_for_the_hole's_images_already_included_eV": -0.14}}, {"line": "Rh 3d5/2", "atom": "Rh4", "which_is": "surface Rh bonded to 9 Rh, and to O of the species", "atoms_like_it_with_itself": 1, "bond_lengths_ang": {"Rh": "2.69 to 2.71", "species O": [2.21]}, "height_over_the_clean_face's_outermost_heavy_atom_ang": 0.1, "binding_energy_eV": {"r²SCAN": 307.02, "RPBE": 306.98, "PBEsol": 307.0}, "shifts": [{"from": "the substrate's own line", "eV": {"r²SCAN": -0.2, "RPBE": -0.24, "PBEsol": -0.22}, "initial-state_part_in_r²SCAN_eV": -0.26, "final-state_part_in_r²SCAN_eV": 0.06}], "in_r²SCAN": {"bader_charge_without_and_with_the_hole_e": [0.12, -0.01], "correction_for_the_hole's_images_already_included_eV": 0.0}}], "agreement_of_the_functionals": {"shifts_whose_sign_they_agree_on": 4, "shifts_whose_sign_they_disagree_on": 0, "their_mean_span": "0.12 eV, or 26% of the shifts' mean size"}, "clean_face's_top_atoms'_binding_energies_in_r²SCAN_eV": ["Rh bonded to 9 Rh, 0.0 Å deep: 306.79", "Rh bonded to 12 Rh, 2.2 Å deep: 307.41"], "structure": {"about": "In Å, with z along the outward normal. The atoms with lines are numbered, and the rest of the species and the slab's nearest atoms follow.", "cell_ang": [[10.714, 0.0, 0.0], [-5.357, 9.279, 0.0], [0.0, 0.0, 23.0]], "atoms": ["Si1 0.00 0.00 0.00", "O2 -1.02 0.53 -1.25", "C3 0.09 -1.84 -0.17", "Rh4 -0.85 0.44 -3.45", "C -0.85 0.53 1.57", "H -0.28 0.21 2.44", "H -1.85 0.09 1.65", "H -0.95 1.61 1.63", "C 1.67 0.79 -0.15", "H 2.20 0.44 -1.05", "H 2.30 0.54 0.70", "H 1.60 1.88 -0.22", "H 0.60 -2.29 0.69", "H -0.91 -2.29 -0.25", "H 0.66 -2.14 -1.06", "H -1.48 1.37 -1.11", "Rh 0.50 -1.89 -3.52", "Rh 1.85 0.45 -3.52", "Rh -0.85 -1.09 -5.65", "Rh 0.48 1.21 -5.65", "Rh -2.20 -1.88 -3.53", "Rh -2.18 1.22 -5.66", "Rh 0.49 2.78 -3.52", "Rh -3.55 0.45 -3.52", "Rh -2.20 2.79 -3.53", "Rh -6.21 0.45 -3.52", "Rh -3.53 5.08 -3.52", "Rh 3.17 -1.88 -3.52", "Rh 3.17 2.77 -3.52", "Rh 4.50 5.08 -3.52"]}, "run_times": ["the ground state of a slab in VASP, in PBEsol and then RPBE and then r²SCAN (79 atoms): 2,012 s on 16 vCPUs (AMD EPYC).", "a core hole of a slab in VASP, in PBEsol and then RPBE and then r²SCAN, 4 runs (79 atoms): 2,344 to 2,761 s each on 16 vCPUs (AMD EPYC)."]}